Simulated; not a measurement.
{"series": "on bare anatase TiO₂(101): HY dissociates at a bond to H", "what_changes": "the molecule HY", "about": "These values are gathered from the members' own records, and the series may have further members that aren't given here. A pair of members is compared in the methods that have both. The methods disagree on it if two put it in opposite orders, each by more than any stated margin, and it's otherwise too close to tell if one is within that margin. Signs are counted likewise. A percentage is null where the mean size is within the margin. Agreement between methods doesn't show that they're right.", "quantities": [{"quantity": "the barrier from the lowest earlier minimum on the surface to the saddle, in eV", "methods_and_checks": ["Plane-wave PAW DFT on slabs in VASP 6.6.1, with no zero-point terms. A learned potential proposed the structures, r²SCAN+rVV10 converged them, and any other method is a single point on those. This sort of step missed our check against measurements. Against 2 measured activation energies of water's and methanol's sticking on Si(001), with zero-point terms added, r²SCAN+rVV10 was off by 0.45 eV on average (123% of their mean size), and too low in each. On the same structures the error was 0.27 eV (74%) in HSE06-D3(BJ), 0.33 eV (92%) in rev-vdW-DF2, 0.15 eV (40%) in RPBE. An apparent activation energy of sticking is only a rough measure of the saddle's energy from the gas. No precursor was checked. These checks, and any counts of repeated searches, are from calculations in our DFT code, another code. On our DFT code's structures for 81 cases, VASP's barriers and energies differed from that code's by a mean 0.016 eV in r²SCAN+rVV10 (1.4% of their mean size), by 0.009 eV or less in HSE06-D3(BJ) and RPBE (under 1%), and by 0.031 eV in rev-vdW-DF2 (3%). In the 38 quickest of 64 cases that were repeated whole, r²SCAN+rVV10's values differed by a median 0.013 eV (1%). But three of those searches ended with another path or site, and had values up to fourfold, or 1.5 eV, apart. RPBE has no dispersion term, so can put a state that dispersion binds, as it does a large adsorbed molecule, far too high. The methods' agreement is therefore also counted without it."], "members": [{"member": "H₂", "note": "Its own record lists a doubt. ", "r²SCAN+rVV10": 1.23, "HSE06-D3(BJ)": 1.17, "rev-vdW-DF2": 1.26, "RPBE": 1.35}, {"member": "H₂O", "r²SCAN+rVV10": 0.63, "HSE06-D3(BJ)": 0.74, "rev-vdW-DF2": 0.56, "RPBE": 0.62}, {"member": "H₂S", "r²SCAN+rVV10": 0.37, "HSE06-D3(BJ)": 0.44, "rev-vdW-DF2": 0.35, "RPBE": 0.39}, {"member": "MeOH", "r²SCAN+rVV10": 0.65, "HSE06-D3(BJ)": 0.77, "rev-vdW-DF2": 0.57, "RPBE": 0.65}, {"member": "NH₃", "r²SCAN+rVV10": 1.27, "HSE06-D3(BJ)": 1.34, "rev-vdW-DF2": 1.21, "RPBE": 1.22}, {"member": "N₂H₄", "note": "Its own record lists a doubt.", "r²SCAN+rVV10": 1.11, "HSE06-D3(BJ)": 1.24, "rev-vdW-DF2": 1.01, "RPBE": 1.21}], "agreement": {"margin": 0.03, "all methods but RPBE": {"on_each_member's_sign": {"agree": 6, "disagree": 0}, "on_each_pair's_order": {"agree": 12, "disagree": 2, "too_close_to_tell": 1}}, "all methods": {"on_each_member's_sign": {"agree": 6, "disagree": 0}, "on_each_pair's_order": {"agree": 11, "disagree": 2, "too_close_to_tell": 2}}, "HSE06-D3(BJ) against r²SCAN+rVV10": {"on_each_member's_sign": {"agree": 6, "disagree": 0}, "on_each_pair's_order": {"agree": 13, "disagree": 1, "too_close_to_tell": 1}, "mean_difference": 0.0733, "mean_absolute_difference_as_percent_of_the_mean_size": 10.6, "mean_absolute_difference_in_changes_between_members_as_percent_of_their_mean_size": 16.9}, "rev-vdW-DF2 against r²SCAN+rVV10": {"on_each_member's_sign": {"agree": 6, "disagree": 0}, "on_each_pair's_order": {"agree": 13, "disagree": 1, "too_close_to_tell": 1}, "mean_difference": -0.05, "mean_absolute_difference_as_percent_of_the_mean_size": 6.8, "mean_absolute_difference_in_changes_between_members_as_percent_of_their_mean_size": 12.4}, "RPBE against r²SCAN+rVV10": {"on_each_member's_sign": {"agree": 6, "disagree": 0}, "on_each_pair's_order": {"agree": 12, "disagree": 1, "too_close_to_tell": 2}, "mean_difference": 0.03, "mean_absolute_difference_as_percent_of_the_mean_size": 5.7, "mean_absolute_difference_in_changes_between_members_as_percent_of_their_mean_size": 17.8}}}, {"quantity": "the largest rise on the whole way from the reactants to the products, any desorption included, in eV", "methods_and_checks": ["Plane-wave PAW DFT on slabs in VASP 6.6.1, with no zero-point terms. A learned potential proposed the structures, r²SCAN+rVV10 converged them, and any other method is a single point on those. This sort of step missed our check against measurements. Against 2 measured activation energies of water's and methanol's sticking on Si(001), with zero-point terms added, r²SCAN+rVV10 was off by 0.45 eV on average (123% of their mean size), and too low in each. On the same structures the error was 0.27 eV (74%) in HSE06-D3(BJ), 0.33 eV (92%) in rev-vdW-DF2, 0.15 eV (40%) in RPBE. An apparent activation energy of sticking is only a rough measure of the saddle's energy from the gas. No precursor was checked. These checks, and any counts of repeated searches, are from calculations in our DFT code, another code. On our DFT code's structures for 81 cases, VASP's barriers and energies differed from that code's by a mean 0.016 eV in r²SCAN+rVV10 (1.4% of their mean size), by 0.009 eV or less in HSE06-D3(BJ) and RPBE (under 1%), and by 0.031 eV in rev-vdW-DF2 (3%). In the 38 quickest of 64 cases that were repeated whole, r²SCAN+rVV10's values differed by a median 0.013 eV (1%). But three of those searches ended with another path or site, and had values up to fourfold, or 1.5 eV, apart. RPBE has no dispersion term, so can put a state that dispersion binds, as it does a large adsorbed molecule, far too high. The methods' agreement is therefore also counted without it."], "members": [{"member": "H₂", "note": "Its own record lists a doubt. ", "r²SCAN+rVV10": 1.23, "HSE06-D3(BJ)": 1.17, "rev-vdW-DF2": 1.26, "RPBE": 1.4}, {"member": "H₂O", "r²SCAN+rVV10": 0.63, "HSE06-D3(BJ)": 0.74, "rev-vdW-DF2": 0.56, "RPBE": 0.62}, {"member": "H₂S", "r²SCAN+rVV10": 0.37, "HSE06-D3(BJ)": 0.44, "rev-vdW-DF2": 0.35, "RPBE": 0.39}, {"member": "MeOH", "r²SCAN+rVV10": 0.65, "HSE06-D3(BJ)": 0.77, "rev-vdW-DF2": 0.57, "RPBE": 0.65}, {"member": "NH₃", "r²SCAN+rVV10": 1.27, "HSE06-D3(BJ)": 1.34, "rev-vdW-DF2": 1.21, "RPBE": 1.22}, {"member": "N₂H₄", "note": "Its own record lists a doubt.", "r²SCAN+rVV10": 1.11, "HSE06-D3(BJ)": 1.24, "rev-vdW-DF2": 1.01, "RPBE": 1.21}], "agreement": {"margin": 0.03, "all methods but RPBE": {"on_each_member's_sign": {"agree": 6, "disagree": 0}, "on_each_pair's_order": {"agree": 12, "disagree": 2, "too_close_to_tell": 1}}, "all methods": {"on_each_member's_sign": {"agree": 6, "disagree": 0}, "on_each_pair's_order": {"agree": 11, "disagree": 2, "too_close_to_tell": 2}}, "HSE06-D3(BJ) against r²SCAN+rVV10": {"on_each_member's_sign": {"agree": 6, "disagree": 0}, "on_each_pair's_order": {"agree": 13, "disagree": 1, "too_close_to_tell": 1}, "mean_difference": 0.0733, "mean_absolute_difference_as_percent_of_the_mean_size": 10.6, "mean_absolute_difference_in_changes_between_members_as_percent_of_their_mean_size": 16.9}, "rev-vdW-DF2 against r²SCAN+rVV10": {"on_each_member's_sign": {"agree": 6, "disagree": 0}, "on_each_pair's_order": {"agree": 13, "disagree": 1, "too_close_to_tell": 1}, "mean_difference": -0.05, "mean_absolute_difference_as_percent_of_the_mean_size": 6.8, "mean_absolute_difference_in_changes_between_members_as_percent_of_their_mean_size": 12.4}, "RPBE against r²SCAN+rVV10": {"on_each_member's_sign": {"agree": 6, "disagree": 0}, "on_each_pair's_order": {"agree": 12, "disagree": 1, "too_close_to_tell": 2}, "mean_difference": 0.0383, "mean_absolute_difference_as_percent_of_the_mean_size": 6.7, "mean_absolute_difference_in_changes_between_members_as_percent_of_their_mean_size": 21.4}}}, {"quantity": "the saddle's energy from the gas, in eV", "methods_and_checks": ["Plane-wave PAW DFT on slabs in VASP 6.6.1, with no zero-point terms. A learned potential proposed the structures, r²SCAN+rVV10 converged them, and any other method is a single point on those. This sort of step missed our check against measurements. Against 2 measured activation energies of water's and methanol's sticking on Si(001), with zero-point terms added, r²SCAN+rVV10 was off by 0.45 eV on average (123% of their mean size), and too low in each. On the same structures the error was 0.27 eV (74%) in HSE06-D3(BJ), 0.33 eV (92%) in rev-vdW-DF2, 0.15 eV (40%) in RPBE. An apparent activation energy of sticking is only a rough measure of the saddle's energy from the gas. No precursor was checked. These checks, and any counts of repeated searches, are from calculations in our DFT code, another code. On our DFT code's structures for 81 cases, VASP's barriers and energies differed from that code's by a mean 0.016 eV in r²SCAN+rVV10 (1.4% of their mean size), by 0.009 eV or less in HSE06-D3(BJ) and RPBE (under 1%), and by 0.031 eV in rev-vdW-DF2 (3%). In the 38 quickest of 64 cases that were repeated whole, r²SCAN+rVV10's values differed by a median 0.013 eV (1%). But three of those searches ended with another path or site, and had values up to fourfold, or 1.5 eV, apart. RPBE has no dispersion term, so can put a state that dispersion binds, as it does a large adsorbed molecule, far too high. The methods' agreement is therefore also counted without it."], "members": [{"member": "H₂", "note": "Its own record lists a doubt. ", "r²SCAN+rVV10": 1.07, "HSE06-D3(BJ)": 1.0, "rev-vdW-DF2": 1.14, "RPBE": 1.4}, {"member": "H₂O", "r²SCAN+rVV10": -0.42, "HSE06-D3(BJ)": -0.19, "rev-vdW-DF2": -0.35, "RPBE": 0.16}, {"member": "H₂S", "r²SCAN+rVV10": -0.39, "HSE06-D3(BJ)": -0.37, "rev-vdW-DF2": -0.32, "RPBE": 0.26}, {"member": "MeOH", "r²SCAN+rVV10": -0.52, "HSE06-D3(BJ)": -0.33, "rev-vdW-DF2": -0.47, "RPBE": 0.24}, {"member": "NH₃", "r²SCAN+rVV10": -0.02, "HSE06-D3(BJ)": 0.08, "rev-vdW-DF2": 0.04, "RPBE": 0.54}, {"member": "N₂H₄", "note": "Its own record lists a doubt.", "r²SCAN+rVV10": -0.36, "HSE06-D3(BJ)": -0.18, "rev-vdW-DF2": -0.31, "RPBE": 0.58}], "agreement": {"margin": 0.03, "all methods but RPBE": {"on_each_member's_sign": {"agree": 5, "disagree": 0, "too_close_to_tell": 1}, "on_each_pair's_order": {"agree": 11, "disagree": 1, "too_close_to_tell": 3}}, "all methods": {"on_each_member's_sign": {"agree": 1, "disagree": 4, "too_close_to_tell": 1}, "on_each_pair's_order": {"agree": 9, "disagree": 4, "too_close_to_tell": 2}}, "HSE06-D3(BJ) against r²SCAN+rVV10": {"on_each_member's_sign": {"agree": 5, "disagree": 0, "too_close_to_tell": 1}, "on_each_pair's_order": {"agree": 11, "disagree": 1, "too_close_to_tell": 3}, "mean_difference": 0.108, "mean_absolute_difference_as_percent_of_the_mean_size": 28.4, "mean_absolute_difference_in_changes_between_members_as_percent_of_their_mean_size": 22.8}, "rev-vdW-DF2 against r²SCAN+rVV10": {"on_each_member's_sign": {"agree": 5, "disagree": 0, "too_close_to_tell": 1}, "on_each_pair's_order": {"agree": 13, "disagree": 0, "too_close_to_tell": 2}, "mean_difference": 0.0617, "mean_absolute_difference_as_percent_of_the_mean_size": 13.3, "mean_absolute_difference_in_changes_between_members_as_percent_of_their_mean_size": 1.9}, "RPBE against r²SCAN+rVV10": {"on_each_member's_sign": {"agree": 1, "disagree": 4, "too_close_to_tell": 1}, "on_each_pair's_order": {"agree": 10, "disagree": 2, "too_close_to_tell": 3}, "mean_difference": 0.637, "mean_absolute_difference_as_percent_of_the_mean_size": 137.4, "mean_absolute_difference_in_changes_between_members_as_percent_of_their_mean_size": 40.5}}}, {"quantity": "the adsorption energy, in eV", "methods_and_checks": ["Plane-wave PAW DFT on slabs in VASP 6.6.1, with no zero-point terms. A learned potential proposed the structures, r²SCAN+rVV10 converged them, and any other method is a single point on those. This sort of step missed our check against measurements. Against 2 measured activation energies of water's and methanol's sticking on Si(001), with zero-point terms added, r²SCAN+rVV10 was off by 0.45 eV on average (123% of their mean size), and too low in each. On the same structures the error was 0.27 eV (74%) in HSE06-D3(BJ), 0.33 eV (92%) in rev-vdW-DF2, 0.15 eV (40%) in RPBE. An apparent activation energy of sticking is only a rough measure of the saddle's energy from the gas. No precursor was checked. These checks, and any counts of repeated searches, are from calculations in our DFT code, another code. On our DFT code's structures for 81 cases, VASP's barriers and energies differed from that code's by a mean 0.016 eV in r²SCAN+rVV10 (1.4% of their mean size), by 0.009 eV or less in HSE06-D3(BJ) and RPBE (under 1%), and by 0.031 eV in rev-vdW-DF2 (3%). In the 38 quickest of 64 cases that were repeated whole, r²SCAN+rVV10's values differed by a median 0.013 eV (1%). But three of those searches ended with another path or site, and had values up to fourfold, or 1.5 eV, apart. RPBE has no dispersion term, so can put a state that dispersion binds, as it does a large adsorbed molecule, far too high. The methods' agreement is therefore also counted without it."], "members": [{"member": "H₂", "note": "Its own record lists a doubt. ", "r²SCAN+rVV10": -0.16, "HSE06-D3(BJ)": -0.17, "rev-vdW-DF2": -0.12, "RPBE": 0.05}, {"member": "H₂O", "r²SCAN+rVV10": -1.05, "HSE06-D3(BJ)": -0.92, "rev-vdW-DF2": -0.92, "RPBE": -0.46}, {"member": "H₂S", "r²SCAN+rVV10": -0.76, "HSE06-D3(BJ)": -0.81, "rev-vdW-DF2": -0.67, "RPBE": -0.13}, {"member": "MeOH", "r²SCAN+rVV10": -1.18, "HSE06-D3(BJ)": -1.1, "rev-vdW-DF2": -1.04, "RPBE": -0.41}, {"member": "NH₃", "r²SCAN+rVV10": -1.29, "HSE06-D3(BJ)": -1.26, "rev-vdW-DF2": -1.17, "RPBE": -0.68}, {"member": "N₂H₄", "note": "Its own record lists a doubt.", "r²SCAN+rVV10": -1.47, "HSE06-D3(BJ)": -1.43, "rev-vdW-DF2": -1.31, "RPBE": -0.64}], "agreement": {"margin": 0.03, "all methods but RPBE": {"on_each_member's_sign": {"agree": 6, "disagree": 0}, "on_each_pair's_order": {"agree": 15, "disagree": 0}}, "all methods": {"on_each_member's_sign": {"agree": 5, "disagree": 1}, "on_each_pair's_order": {"agree": 13, "disagree": 2}}, "HSE06-D3(BJ) against r²SCAN+rVV10": {"on_each_member's_sign": {"agree": 6, "disagree": 0}, "on_each_pair's_order": {"agree": 15, "disagree": 0}, "mean_difference": 0.0367, "mean_absolute_difference_as_percent_of_the_mean_size": 5.8, "mean_absolute_difference_in_changes_between_members_as_percent_of_their_mean_size": 14.3}, "rev-vdW-DF2 against r²SCAN+rVV10": {"on_each_member's_sign": {"agree": 6, "disagree": 0}, "on_each_pair's_order": {"agree": 15, "disagree": 0}, "mean_difference": 0.113, "mean_absolute_difference_as_percent_of_the_mean_size": 11.5, "mean_absolute_difference_in_changes_between_members_as_percent_of_their_mean_size": 9.2}, "RPBE against r²SCAN+rVV10": {"on_each_member's_sign": {"agree": 5, "disagree": 1}, "on_each_pair's_order": {"agree": 13, "disagree": 2}, "mean_difference": 0.607, "mean_absolute_difference_as_percent_of_the_mean_size": 61.6, "mean_absolute_difference_in_changes_between_members_as_percent_of_their_mean_size": 44.3}}}, {"quantity": "the reaction energy, in eV"}]}